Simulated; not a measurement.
{"formula": "La12Ru6Sn", "space_group": "Im-3", "property": "plasma frequency and Fermi velocity", "method": {"name": "r²SCAN", "program": "The DFT code and BoltzTraP2 26.3.1", "known_error": "In our tests on 28 metals, its plasma frequencies missed the measured ones by 13% in the median and were mostly too high, most of all in the magnets Fe and FeSn, at 1.7 and 2.6 times the measured."}, "notes": ["BoltzTraP2 interpolated the bands from 3513 irreducible k-points. The sums over the Fermi surface are at 300 K, without spin–orbit coupling. The plasma frequency is Drude's, unscreened. All electrons are taken to have one mean free path λ, which isn't calculated. Correlations that make electrons heavier are left out."], "structure": {"cell": {"a": 10.304}, "sites": [["La", "24g", 0, 0.1949, 0.3115], ["Ru", "12e", 0.1334, 0, 0.5], ["Sn", "2a", 0, 0, 0]], "relaxed_in": "r²SCAN", "starting_structure": "a calculated one from the Alexandria database"}, "values": {"plasma_frequency_eV": 2.07, "rms_fermi_velocity_1e5_m_per_s": 2.26, "resistivity_times_mean_free_path_1e-16_ohm_m2": 29.0}, "ground_state": {"method": "r²SCAN", "program": "dft", "energy_above_hull_meV_per_atom": 86, "magnetic_order": "none"}, "notes_on_the_results": {"notes": ["On their own k-mesh, these sums have 0.93 states per eV and atom at the Fermi level."]}, "run_times": {"this_property": ["r²SCAN single point with band energies, 18 runs (19 atoms, 5×5×5 k-mesh): from 17 s (bands at 18 k-points) to 3.1 min (bands at 702 k-points) on 16 vCPUs (Intel Xeon), summing to 32 min.", "BoltzTraP2, band interpolation and Boltzmann transport, 6 runs (19 atoms, 11 bands): from 3 s (18 irreducible k-points) to 21 s (1,269 irreducible k-points) on 4 vCPUs (AMD EPYC), summing to 45 s.", "BoltzTraP2, band interpolation and Boltzmann transport (19 atoms, 11 bands, 3,513 irreducible k-points): 98 s on 32 vCPUs (AMD EPYC).", "Together these used 9.4 vCPU-hours."]}}